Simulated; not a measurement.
{"formula": "PbAl2Si2O8", "space_group": "C2/c", "property": "effective masses", "method": {"name": "r²SCAN without spin–orbit coupling or phonons, as the bare bands' conductivity masses, averaged over each edge's carriers at 300 K", "program": "The DFT code and BoltzTraP2 26.3.1"}, "notes": ["A carrier's mass is the harmonic mean over directions.", "The distance to the next band is the least at one k-point, among the states within 0.1 eV of the edge.", "Spin–orbit coupling on its heavy atoms can change the masses markedly.", "Values are capped at 50 mₑ. A heavier mass is only rough, and the interpolation's noise can make it far too light.", "Coordinates of k are in the reciprocal axes of the conventional cell.", "The remaining notes are on the crystal's structure and ground state.", "The gap in r²SCAN is typically 20 to 30% too narrow, by our tests.", "With spin–orbit coupling a gap in r²SCAN is usually too narrow, so it needn't be nearer the real one than the gap without."], "caution": "Some of these results are doubtful; see the notes after them.", "structure": {"cell": {"a": 13.255, "b": 13.115, "c": 8.39, "beta": 100.33}, "sites": [["Pb", "8f", 0.1738, 0.2421, 0.1927], ["Al", "8f", 0.077, 0.3696, 0.5223], ["Al", "8f", 0.1328, 0.0709, 0.8863], ["Si", "8f", 0.0737, 0.1365, 0.5096], ["Si", "8f", 0.1403, 0.4244, 0.9001], ["O", "8f", 0.051, 0.1308, 1.0037], ["O", "8f", 0.0567, 0.3709, 0.9946], ["O", "8f", 0.1009, 0.2491, 0.4446], ["O", "8f", 0.1154, 0.0596, 0.3861], ["O", "8f", 0.1263, 0.4541, 0.3972], ["O", "8f", 0.1278, 0.121, 0.6951], ["O", "8f", 0.1393, 0.3775, 0.7222], ["O", "8f", 0.2498, 0.3842, 0.0048]], "relaxed_in": "r²SCAN", "starting_structure": "a calculated one from the Materials Project"}, "values": {"electron_mass_mₑ": 1.1, "electron_masses_by_direction_mₑ": {"along [101]": 0.68, "along b": 1.4, "at 24° from c": 1.9}, "electron_density_of_states_mass_mₑ": 1.1, "effective_density_of_conduction_states_at_300_K_per_cm3": 3e+19, "conduction_bottom_at": "zone-boundary point k = (0, 1, 0)", "distance_to_the_next_conduction_band_eV": 0.06, "hole_mass_mₑ": 11, "hole_masses_by_direction_mₑ": {"at 4° from c": 4.6, "at 4° from the normal to the bc plane": 25, "along b": "over 50"}, "hole_density_of_states_mass_mₑ": 10, "effective_density_of_valence_states_at_300_K_per_cm3": 8.3e+20, "valence_top_at": "Γ", "distance_to_the_next_valence_band_eV": 0.0}, "ground_state": {"method": "r²SCAN", "program": "dft", "energy_above_hull_meV_per_atom": 0, "magnetic_order": "none"}, "notes_on_the_results": {"notes": ["Holes, whose edge lies at Γ: 4.64 mₑ at 4° from c, 25.0 at 4° from the normal to the bc plane and 55 along b, with a harmonic mean of 11.0. Their density-of-states mass, with all bands and valleys, is 10.3 mₑ. At the edge's own wavevector, the next band lies 0.12 eV lower. Among the states within 0.1 eV of the edge, that vertical distance falls to zero.", "With spin–orbit coupling the valence top is at a point near k = (0.33, 0, 0.04), so the holes' masses may differ from these.", "The remaining notes are on the crystal's structure and ground state.", "The ground state's band edges weren't searched for again with spin–orbit coupling, so its gap with that may be too wide."], "on_the_method": {"known_error": "We have no test on bands as narrow as its holes', whose masses depend strongly on the functional, and whose real carriers often hop as small polarons."}}, "run_times": {"this_property": ["r²SCAN single point with band energies, 6 runs (52 atoms, 18 k-points): from 9 s (bands at 1 k-point) to 1.8 min (bands at 320 k-points) on 16 vCPUs (AMD EPYC), summing to 6.3 min.", "BoltzTraP2, band interpolation and Boltzmann transport (52 atoms, 15 bands, 435 irreducible k-points): 6 s on 4 vCPUs (AMD EPYC).", "Together these used 1.7 vCPU-hours."]}}